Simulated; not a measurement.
{"formula": "Ag2BiGeTe4", "space_group": "I-42m", "property": "Bader charges", "method": {"name": "r²SCAN+rVV10, with Bader's analysis of the density", "program": "our DFT code", "known_error": "In our tests on over 100 crystals, our DFT code's and VASP's mean charges of an element differed by 0.01 e in the median, and by about 0.3 e at most, in perchlorates, where our DFT code's match a calculation with all the electrons."}, "notes": ["A Bader charge is not an oxidation state: in a salt it's usually smaller, and in an alloy it also counts how the atoms share the space.", "Our own script averages the atoms' charges, and gives any maximum of the density on a bond between two like atoms of a non-metal or metalloid to those atoms.", "Electrons between the atoms, as in an electride, count as an atom's unless the density has a maximum there.", "The values leave out spin–orbit coupling."], "values": {"mean_charges_e": {"Ag": 0.14, "Bi": 0.61, "Ge": 0.41, "Te": -0.33}, "mean_basin_volumes_Å3": {"Ag": 25.3, "Bi": 35.5, "Ge": 21.6, "Te": 39.7}}, "structure": {"cell": {"a": 6.857, "c": 11.338}, "sites": [["Ag", "4d", 0, 0.5, 0.25], ["Bi", "2a", 0, 0, 0], ["Ge", "2b", 0, 0, 0.5], ["Te", "8i", 0.2239, 0.2239, 0.3694]], "relaxed_in": "r²SCAN+rVV10", "starting_structure": "a calculated one from the Alexandria database"}, "ground_state": {"method": "r²SCAN+rVV10", "program": "our DFT code", "energy_above_hull_meV_per_atom": 135, "magnetic_order": "none"}, "run_times": {"this_property": ["Our DFT code, r²SCAN+rVV10 single point with Bader charges (8 atoms, 300 k-points): 45 s on 4 vCPUs (AMD EPYC)."]}}